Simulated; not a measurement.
{"formula": "Hf2Co2Al", "space_group": "Immm", "property": "magnetic ordering temperature, exchange couplings and magnons", "method": {"name": "r²SCAN linear response, with a classical Monte Carlo", "program": "The DFT code and UppASD 6.0.2"}, "notes": ["The spins are turned slightly, with all the electrons free to relax, and the energy is mapped on E = −Σ J e·e over pairs of unit vectors, so a positive J favours parallel spins.", "The Curie–Weiss temperature is much rougher than an ordering temperature, and can have the wrong sign where couplings compete.", "A coupling's neighbours are the number of such pairs that an atom of its first site has, on average.", "The values leave out spin–orbit coupling.", "The remaining notes are on the crystal's structure and ground state.", "r²SCAN puts the magnetic metals Cr, Fe and Co too low in energy beside many of their compounds, so one that has been made can seem unstable, most of all where that element is among its competing phases."], "caution": "Some of these results are doubtful; see the notes after them.", "values": {"neel_temperature_K": 65, "mean_field_temperature_K": 83, "curie_weiss_temperature_K": -73, "model_keeps_the_order": true, "magnon_bandwidth_meV": 220, "fastest_magnon_speed_km_per_s": 120, "mean_spins_with_what_they_induce_μB": {"Co": 0.23}, "chief_couplings": [{"pair": "Co–Co", "distance_Å": 2.39, "neighbours": 1, "spins": "opposed", "J_meV": -8.7}, {"pair": "Co–Co", "distance_Å": 2.8, "neighbours": 1, "spins": "opposed", "J_meV": -1.3}, {"pair": "Co–Co", "distance_Å": 4.0, "neighbours": 2, "spins": "parallel", "J_meV": -0.9}, {"pair": "Co–Co", "distance_Å": 4.23, "neighbours": 4, "spins": "opposed", "J_meV": -1.7}, {"pair": "Co–Co", "distance_Å": 5.19, "neighbours": 2, "spins": "parallel", "J_meV": -0.7}, {"pair": "Co–Co", "distance_Å": 7.07, "neighbours": 4, "spins": "opposed", "J_meV": -0.48}, {"pair": "Co–Co", "distance_Å": 7.96, "neighbours": 2, "spins": "opposed", "J_meV": -0.5}]}, "structure": {"cell": {"a": 4, "b": 5.192, "c": 7.449}, "sites": [["Hf", "4i", 0, 0, 0.2971], ["Co", "4g", 0, 0.2697, 0], ["Al", "2b", 0, 0.5, 0.5]], "relaxed_in": "r²SCAN", "starting_structure": "a calculated one from the Alexandria database"}, "ground_state": {"method": "r²SCAN", "program": "dft", "energy_above_hull_meV_per_atom": 83, "magnetic_order": "antiferromagnetic", "kind_of_order_is_decided_in_this_method": false}, "notes_on_the_results": {"notes": ["The state that began with all its spins parallel has lost its moments, and lies 2.8 meV per spin above this order in r²SCAN, which is far less than parallel spins do in the model. So its spins don't follow the model, and none of these values can be relied on.", "In this calculation it is a metal.", "All of one atom's couplings add up to: Co +21.6 meV. In such a sum each counts as positive where it favours this order. The model fades them out between 12 and 24 Å, and each sum is of the faded ones, though the chief couplings are given whole. Couplings that aren't listed change these sums markedly. In the model, parallel spins lie 20 meV per spin above this order, with the structure held.", "In the model this order is stable against every small turn, so no spiral, canting or other order lies lower.", "Moments this small change their size as they turn, which the model leaves out, so the temperatures may be wrong by a factor of two or more. Couplings that oppose this order cancel 30% of those that favour it. The Monte Carlo's figure is sensitive to errors in that share.", "The magnons are from linear spin-wave theory without anisotropy. The long waves' speed in the slowest direction couldn't be settled. The higher magnons would be broadened by the electrons' spin flips. The model holds these small moments at a fixed size, so its magnons may be far off.", "The response is on a k-mesh of 1,440 points, with a smearing of 0.1 eV.", "A metal's distant couplings converge slowly. In our test on 142 metals of up to 16 atoms, by the force theorem, a k-mesh 1.5 times as fine, with the couplings faded out by 36 Å, changed the mean-field temperature by a median 1%. It changed those stiffnesses and magnon speeds that we would give as values by a median 3%, and one in ten by over 14%, and it reversed the order's stability against small turns in 9 of the metals.", "The remaining notes are on the crystal's structure and ground state.", "The magnetic order is undecided, since the lowest states are too close to rank with confidence. DFT often gives a metal weak moments that the real one lacks, so this one's may not be real."]}, "run_times": {"this_property": ["r²SCAN single point (5 atoms, 192 k-points, spin-polarised, light settings): 12 s on 4 vCPUs (AMD EPYC).", "r²SCAN single point with exchange couplings (5 atoms, 1,440 k-points, spin-polarised): 10 min on 8 vCPUs (Intel Xeon).", "UppASD, classical Heisenberg Monte Carlo temperature scan with the model's ground state and spin waves (2 spins and 1,522 couplings per cell, supercells of some thousands of spins): 4.3 min on 4 vCPUs (AMD EPYC).", "Together these used 1.7 vCPU-hours."]}}